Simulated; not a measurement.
{"formula": "Ni2Si3", "space_group": "P6_3/mmc", "property": "plasma frequency and Fermi velocity", "method": {"name": "r²SCAN", "program": "The DFT code and BoltzTraP2 26.3.1", "known_error": "In our tests on 28 metals, its plasma frequencies missed the measured ones by 13% in the median and were mostly too high, most of all in the magnets Fe and FeSn, at 1.7 and 2.6 times the measured."}, "notes": ["BoltzTraP2 interpolated the bands from 2106 irreducible k-points. The sums over the Fermi surface are at 300 K, without spin–orbit coupling. The plasma frequency is Drude's, unscreened. All electrons are taken to have one mean free path λ, which isn't calculated. Correlations that make electrons heavier are left out."], "structure": {"cell": {"a": 3.656, "c": 11.077}, "sites": [["Ni", "4f", "1/3", "2/3", 0.1431], ["Si", "2b", 0, 0, 0.25], ["Si", "4f", "1/3", "2/3", 0.5643]], "relaxed_in": "r²SCAN", "starting_structure": "a calculated one from the Alexandria database"}, "values": {"plasma_frequency_eV": 6.37, "rms_fermi_velocity_1e5_m_per_s": 8.6, "resistivity_times_mean_free_path_1e-16_ohm_m2": 10.7, "lowest_plasma_frequency_eV": 5.09, "highest_plasma_frequency_eV": 6.92, "resistivity_times_mean_free_path_along_best_axis_1e-16_ohm_m2": 9.18, "resistivity_times_mean_free_path_along_worst_axis_1e-16_ohm_m2": 16.0}, "ground_state": {"method": "r²SCAN", "program": "dft", "energy_above_hull_meV_per_atom": 15, "magnetic_order": "none"}, "notes_on_the_results": {"notes": ["The plasma frequency is 6.92 eV in the ab plane and 5.09 along c, with a root mean square of 6.37.", "The resistivity times λ is 9.18 × 10⁻¹⁶ Ω m² in the ab plane and 16.0 along c, with a harmonic mean of 10.7."]}, "run_times": {"this_property": ["r²SCAN single point with band energies (10 atoms, 484 k-points, bands at 63 k-points): 9 s on 4 vCPUs (AMD EPYC).", "r²SCAN single point with band energies, 9 runs (10 atoms, 484 k-points): from 5 s (bands at 325 k-points) to 16 s (bands at 1,053 k-points) on 16 vCPUs (AMD EPYC), summing to 98 s.", "BoltzTraP2, band interpolation and Boltzmann transport, 5 runs (10 atoms, 8 bands): from 11 s (63 irreducible k-points) to 56 s (2,106 irreducible k-points) on 4 vCPUs, summing to 1.9 min.", "Together these used 34 vCPU-minutes."]}}